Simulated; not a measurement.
{"formula": "Cr2VS4", "space_group": "C2/m", "property": "infrared spectrum", "method": {"name": "r²SCAN, from the harmonic vibrations at Γ and the Born charges, with those charges from Berry phases, and with the electronic permittivity in HSE06", "program": "dft", "known_error": "In our tests of r²SCAN on 200 measured infrared and Raman lines of 41 crystals, half of the frequencies were within 1.6% and nine in ten within 7%, soft ones worst, but no intensity was compared with a measurement; none of those tests was on a magnet."}, "notes": ["In our tests HSE06's electronic permittivity was 5% below the measured one in MnO, and 7 to 25% below PBEsol+U's in four oxides.", "By symmetry, the optical modes are 6Ag + 3Bg, seen in Raman spectra alone; and 3Au + 6Bu, seen in infrared spectra alone.", "Only a few kinds of bond are examined in naming a mode's motion, so it may also stretch others.", "The magnetic order has less symmetry than the atoms, and the modes are averaged over its domains, so any splitting that it causes is left out.", "The lines are at their harmonic, transverse frequencies. Stability away from Γ wasn't calculated. Intensities are areas, averaged over directions and for a mole of the formula as it's written. A relative one has the largest as 100, and is null where symmetry forbids the line. Brackets give the direction of the field that is absorbed. Only the main shares of the kinetic energy are given.", "The remaining notes are on the crystal's structure and ground state.", "r²SCAN can choose the wrong magnetic order, or give one to a crystal that really has none."], "caution": "The crystal's structure or ground state is in some doubt; see the notes after the results.", "structure": {"cell": {"a": 12.825, "b": 3.415, "c": 6.045, "beta": 117.54}, "sites": [["Cr", "4i", 0.2569, 0, 0.2724], ["V", "2a", 0, 0, 0], ["S", "4i", 0.128, 0, 0.4556], ["S", "4i", 0.3661, 0, 0.0309]], "relaxed_in": "r²SCAN", "starting_structure": "a calculated one from the Alexandria database"}, "values": {"infrared_active_lines": 9, "strongest_line_cm-1": 340, "its_intensity_km_per_mol": 442, "total_intensity_km_per_mol": 1589, "highest_polar_longitudinal_frequency_cm-1": 402, "lines": [{"frequency_cm-1": 165, "symmetry": "Bg", "relative_intensity": null, "raman_active": true, "kinetic_energy": "Cr 64%, S 36%"}, {"frequency_cm-1": 175, "symmetry": "Ag", "relative_intensity": null, "raman_active": true, "kinetic_energy": "Cr 53%, S 47%"}, {"frequency_cm-1": 181, "symmetry": "Au (∥ b)", "relative_intensity": 15, "raman_active": false, "kinetic_energy": "V 52%, Cr 24%, S 23%"}, {"frequency_cm-1": 195, "symmetry": "Bu (⊥ b)", "relative_intensity": 4, "raman_active": false, "kinetic_energy": "V 56%, S 29%, Cr 15%"}, {"frequency_cm-1": 208, "symmetry": "Ag", "relative_intensity": null, "raman_active": true, "kinetic_energy": "Cr 62%, S 38%"}, {"frequency_cm-1": 219, "symmetry": "Bu (⊥ b)", "relative_intensity": 17, "raman_active": false, "kinetic_energy": "V 71%, Cr 17%", "motion": "stretches V–S"}, {"frequency_cm-1": 259, "symmetry": "Bu (⊥ b)", "relative_intensity": 40, "raman_active": false, "kinetic_energy": "S 73%, Cr 17%"}, {"frequency_cm-1": 277, "symmetry": "Bg", "relative_intensity": null, "raman_active": true, "kinetic_energy": "S 100%"}, {"frequency_cm-1": 282, "symmetry": "Ag", "relative_intensity": null, "raman_active": true, "kinetic_energy": "S 71%, Cr 29%"}, {"frequency_cm-1": 289, "symmetry": "Au (∥ b)", "relative_intensity": 16, "raman_active": false, "kinetic_energy": "S 74%, V 26%", "motion": "stretches V–S"}, {"frequency_cm-1": 301, "symmetry": "Ag", "relative_intensity": null, "raman_active": true, "kinetic_energy": "S 83%, Cr 17%", "motion": "stretches Cr–S"}, {"frequency_cm-1": 324, "symmetry": "Bu (⊥ b)", "relative_intensity": 28, "raman_active": false, "kinetic_energy": "S 58%, Cr 36%", "motion": "stretches Cr–S"}, {"frequency_cm-1": 326, "symmetry": "Bg", "relative_intensity": null, "raman_active": true, "kinetic_energy": "S 64%, Cr 36%", "motion": "stretches Cr–S"}, {"frequency_cm-1": 340, "symmetry": "Au (∥ b)", "relative_intensity": 100, "raman_active": false, "kinetic_energy": "S 58%, Cr 39%", "motion": "stretches Cr–S"}, {"frequency_cm-1": 342, "symmetry": "Ag", "relative_intensity": null, "raman_active": true, "kinetic_energy": "S 82%, Cr 18%", "motion": "stretches Cr–S"}, {"frequency_cm-1": 349, "symmetry": "Bu (⊥ b)", "relative_intensity": 71, "raman_active": false, "kinetic_energy": "S 69%, Cr 19%", "motion": "stretches Cr–S and V–S"}, {"frequency_cm-1": 373, "symmetry": "Ag", "relative_intensity": null, "raman_active": true, "kinetic_energy": "S 79%, Cr 21%", "motion": "stretches Cr–S"}, {"frequency_cm-1": 381, "symmetry": "Bu (⊥ b)", "relative_intensity": 68, "raman_active": false, "kinetic_energy": "S 69%, Cr 23%", "motion": "stretches Cr–S and V–S"}]}, "ground_state": {"method": "r²SCAN", "program": "dft", "energy_above_hull_meV_per_atom": 0, "magnetic_order": "antiferromagnetic"}, "notes_on_the_results": {"notes": ["The Born charges, as means over directions and each element's atoms, are 2.56 for Cr, 0.63 for V and −1.44 for S. A line's dipole needn't follow from the mean Born charges, since their principal values run from −0.04 to 1.39 for V and from −1.82 to −1.01 for S.", "The remaining notes are on the crystal's structure and ground state.", "Learned potentials relaxed some other structures of this formula and put them higher, and DFT didn't calculate them, so one may still be lower.", "In its magnetic order, a distortion strains the crystal by up to 0.3% and shifts atoms by up to 0.04 Å, which is averaged out in the structure that is given.", "Without a U, the gap in r²SCAN of a compound with moments on an open d shell can be several times too narrow."]}, "run_times": {"this_property": ["r²SCAN finite-difference Γ-point phonons with their ground state (14 atoms, 180 k-points, spin-polarised): 8.0 min on 16 vCPUs (AMD EPYC).", "r²SCAN single point with Berry-phase polarisation, 22 runs (14 atoms, 6×6×6 k-mesh, spin-polarised): 17 to 66 s each on 16 vCPUs, summing to 15 min.", "HSE06 single point (14 atoms, 48 k-points, spin-polarised): 40 s on 16 vCPUs (AMD EPYC).", "HSE06 DFPT permittivity and Born charges with their ground state (14 atoms, 48 k-points, further k-points of its own for the field's response, spin-polarised): 8.3 min on 32 vCPUs (AMD EPYC).", "Together these used 11 vCPU-hours."]}}